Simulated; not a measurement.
{"formula": "Pd2In3", "space_group": "P-3m1", "property": "relaxed structure and ground state", "method": {"name": "revPBE", "program": "dft", "in_general": "The crystal is relaxed with density functional theory in a plane-wave PAW code, using revPBE, a GGA functional, with spin. DFT starts from a learned potential's guess (PET-MAD or PET-OMat) where that lies near the starting structure, and from the starting structure too where the guess goes far. A few collinear magnetic orders are tried wherever a moment survives, and the relaxation keeps the starting symmetry unless such an order lowers it. All this is at 0 K, for perfectly ordered crystals, without zero-point energy, spin–orbit coupling, a Hubbard U or long-range dispersion forces."}, "structure": {"cell": {"a": 4.659, "c": 5.629}, "sites": [["Pd", "2d", "1/3", "2/3", 0.1475], ["In", "1a", 0, 0, 0], ["In", "2d", "1/3", "2/3", 0.6436]], "relaxed_in": "revPBE", "starting_structure": "a calculated one from the Materials Project", "before_relaxation": {"space_group": "P-3m1", "cell": {"a": 4.561, "c": 5.564}, "sites": [["Pd", "2d", "1/3", "2/3", 0.15], ["In", "1a", 0, 0, 0], ["In", "2d", "1/3", "2/3", 0.6449]]}}, "values": {"volume_Å3_per_atom": 21.17, "density_g_per_cm3": 8.74, "formation_energy_eV_per_atom": -0.45, "band_gap_eV": 0.0, "magnetic_order": "none"}, "notes_on_the_results": {"notes": ["Relaxed Pd₂In₃: space group P-3m1, 5 atoms in the primitive cell, 21.17 Å³ per atom, 8.74 g/cm³", "Neighbours: Pd has 8 In at 2.79 to 2.94 Å and 3 Pd at 3.16 Å. In1 has 6 Pd at 2.82 Å and 6 In at 3.36 Å. In2 has 5 Pd (1 at 2.79, 1 at 2.84 and 3 at 2.94 Å) and 6 In (3 at 3.14 and 3 at 3.36 Å).", "Formation energy: −0.450 eV per atom, from fcc Pd (space group Fm-3m, ferromagnetic in revPBE, unlike the real metal) and tetragonal In (space group I4/mmm).", "Magnetism: no moments. No lower state came from starting with parallel spins.", "Band gap (revPBE): none, so it is a metal. The density of states at the Fermi level, averaged over about 0.1 eV, is 0.31 per eV per atom."]}, "run_times": {"this_calculation": ["revPBE single point, 5 runs (5 atoms): from 4 s (100 k-points, spin-polarised) to 6 s (972 k-points) on 4 vCPUs (AMD EPYC), summing to 24 s.", "revPBE relaxation, 2 runs (5 atoms): 8 s (448 k-points, 6 steps) and 10 s (972 k-points, 5 steps) on 4 vCPUs (AMD EPYC).", "revPBE single point with band energies (5 atoms, 525 k-points, bands at 231 k-points): 10 s on 4 vCPUs (AMD EPYC).", "Together these used 3.5 vCPU-minutes."]}}